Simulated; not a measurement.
{"formula": "ScZrIn", "space_group": "P6_3/mmc", "property": "orbital make-up of the electronic states", "method": {"name": "r²SCAN, with Löwdin's projections of the states", "program": "our DFT code", "known_error": "In our tests on 61 crystals, our DFT code and VASP agreed within 0.05 eV on a centre and 1 point on a share nine times in ten, but another choice of orbitals often changes a share by 10 to 60% of itself, and typically moves a centre by 0.1 eV, or by 0.3 for an early metal's d and 0.7 for a metal's p."}, "notes": ["Our DFT code projects the states on free atoms' orbitals, made orthogonal by Löwdin's method, and our own script averages over energy, so counts and shares are approximate.", "A shell's centre is the mean energy of the middle 80% of its filled states, over all its element's atoms, and its marks are the means around their 10% and 90% points. Its count includes its share of the bonds, so a formally empty shell has one too.", "Energies are from the Fermi level, and states are counted down to −17 eV. A shell may have gaps between its marks, so its centre is a mean and needn't be a level. Weight in a distant band can pull a mark far out, and the centre too.", "Densities of states are of both spins, and are converged to about 5%, except beside narrow peaks and in dips. Those at the Fermi level are averaged over about 0.1 eV, so beside a steep edge they take in its tail.", "The rest of the states lies in shells that aren't named, such as most elements' outer s, or in no orbital, as between the atoms. Most metals' empty p shells aren't projected on, so their neighbours' counts and shares take in part of that weight.", "The d shell of Sc is wide enough to take in part of the neighbours' states, so its weight in the filled states and at the Fermi level can be too high.", "These states are calculated without spin–orbit coupling, which would split In 5p.", "The remaining notes are on the crystal's structure and ground state.", "r²SCAN can give a metal moments that are too large, or that the real one lacks, and can choose the wrong order."], "caution": "The crystal's structure or ground state is in some doubt; see the notes after the results.", "structure": {"cell": {"a": 5.029, "c": 6.224}, "sites": [["Sc", "2c", "1/3", "2/3", 0.25], ["Zr", "2a", 0, 0, 0], ["In", "2d", "1/3", "2/3", 0.75]], "relaxed_in": "r²SCAN", "starting_structure": "a calculated one from the Alexandria database"}, "values": {"filled_shells": {"Sc 3d": {"electrons_per_atom": 1.8, "centre_eV": -1.28, "lower_mark_eV": -4.1, "upper_mark_eV": -0.3}, "Zr 4d": {"electrons_per_atom": 3.1, "centre_eV": -1.26, "lower_mark_eV": -3.7, "upper_mark_eV": -0.3}, "In 5s": {"electrons_per_atom": 1.2, "centre_eV": -5.87, "lower_mark_eV": -6.9, "upper_mark_eV": -3.8}, "In 5p": {"electrons_per_atom": 2.7, "centre_eV": -1.88, "lower_mark_eV": -3.8, "upper_mark_eV": -0.6}}, "states_at_the_fermi_level_per_eV_per_atom": 0.39, "mean_states_per_eV_per_atom_in_ranges_from_the_fermi_level": {"−1.5 to 0 eV": 1.0, "−0.3 to 0 eV": 0.62, "0 to 0.3 eV": 0.37, "0 to 1.5 eV": 0.75}, "shares_at_the_fermi_level_percent": {"Zr 4d": 48, "Sc 3d": 33, "In 5p": 15, "the rest": 4}, "states_at_the_fermi_level_per_eV_per_atom_of_its_element": {"Sc 3d": 0.39, "Zr 4d": 0.57, "In 5s": 0.005, "In 5p": 0.17}}, "ground_state": {"method": "r²SCAN", "program": "our DFT code", "energy_above_hull_meV_per_atom": 1, "magnetic_order": "antiferromagnetic"}, "notes_on_the_results": {"notes": ["Within 1.5 eV of the Fermi level the density of states, per eV and atom and averaged over about 0.1 eV, is highest (1.41) at +0.55 eV. It stays above half of that from +0.38 to +0.78 eV. Within 1.5 eV of the Fermi level it is lowest (0.32) at +0.10 eV.", "The remaining notes are on the crystal's structure and ground state.", "A non-collinear magnetic order, of which none was calculated, is likely to be lower.", "In its magnetic order, a distortion strains the crystal by up to 0.8%, which is averaged out in the structure that is given."]}, "run_times": {"this_property": ["Our DFT code, r²SCAN single point with density of states (12 atoms, 168 k-points, 1,144-point k-mesh for the density of states, spin-polarised): 38 s on 16 vCPUs (AMD EPYC)."]}}